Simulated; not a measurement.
{"material": "amorphous Ga₀.₇Zr₀.₃O₁.₆₅ on GaN", "family": "amorphous insulators on GaN and silicon carbide", "design": {"channel": "GaN", "host": "Ga", "guest": "Zr", "share": 0.3, "nitrogen": 0}, "what": "one cell of amorphous Ga₀.₇Zr₀.₃O₁.₆₅", "formula": "Ga30Zr13O71", "method": "Quenched from the melt with the learned potential PET-MAD, which also gave the vibrations, and relaxed with its cell in r²SCAN (our DFT code). The gap with vibrations is from one snapshot, so its difference from the gap at rest is noisy. A gap is at Γ. It passes over one filled level for every 20 anions, and up to as many empty ones that are spread over fewer than ten atoms. The optical permittivity is from r²SCAN in VASP.", "check_against_measurements": {"summary": "Barriers for holes were compared with 18 photoemission values from three groups, mostly of simple oxides on GaN. A change of insulator within one group's values was 0.63 eV off, against 1.03 eV for predicting no change, but among the metal oxides alone it was hardly better than predicting no change. Barriers for electrons failed the same check (1.6 eV off, no better than no change), and oxynitrides, the interface's own dipole and the other properties are unchecked.", "properties": {"barrier for holes": {"bar": "missed, with an error in a change of 0.63 eV, where 0.5 was allowed and predicting no change gives 1.03", "least_change_taken_as_resolved": "0.65 eV"}}, "failed": {"barrier for electrons": "an error in a change of 1.63 eV, against a bar of 0.50 and 1.60 for predicting no change"}}, "known_limit": "Against 12 measured cases on GaN and SiC, ten of this method's conduction edges were within about 0.8 eV, as often high as low. MgO's was about 3 eV too low, and that of an oxide of Al and Ti 1.5 eV too high. So a change in the barrier for electrons between insulators was no better than predicting none.", "caveats": ["By our own rule, a cell is partly crystallised if its cations' strongest Bragg peak is over half a perfect crystal's. Glassy ones have 0.15 to 0.4 of it, and some lie between.", "The hybrid's gaps of these glasses can miss those of real films by about 2 eV either way. Silica's is 9.9 eV against a measured 8.9 (Afanas'ev and Stesmans, 2000), and MgO's barriers on GaN are 2.3 eV for holes and 0.1 for electrons, against a measured 1.2 and 2.8 (Supardan and colleagues, 2019)."], "quench_ps": 13.8, "partly_crystallised": false, "density_g_cm3": 5.043, "optical_permittivity_zz": 3.652, "gap_ev": {"r2scan": 3.643, "hse06": 4.741, "dielectric_dependent_pbe0": 5.716, "dielectric_dependent_pbe0_with_vibrations": 5.46}, "cations": {"Ga": {"anions_around": 4.567, "median_bond_angstrom": 1.89}, "Zr": {"anions_around": 6.077, "median_bond_angstrom": 2.121}}, "largest_force_left_ev_angstrom": 0.015, "structure_from_learned_potential": {"lattice_angstrom": [[11.346, 0.0, 0.0], [0.0, 11.346, 0.0], [0.0, 0.0, 11.346]], "sites_fractional": [["Zr", 0.8147, 0.1027, 0.1103], ["Ga", 0.8464, 0.0719, 0.4077], ["Ga", 0.7079, 0.4865, 0.5367], ["Ga", 0.3854, 0.4182, 0.3197], ["Ga", 0.9, 0.2242, 0.8561], ["O", 0.3914, 0.1657, 0.5073], ["O", 0.9248, 0.8597, 0.5254], ["O", 0.6761, 0.4025, 0.2111], ["Ga", 0.3796, 0.2338, 0.0935], ["O", 0.4804, 0.5579, 0.0144], ["O", 0.0098, 0.1754, 0.1572], ["O", 0.7561, 0.5591, 0.3928], ["Ga", 0.9132, 0.4904, 0.3817], ["O", 0.6151, 0.7452, 0.3795], ["O", 0.3047, 0.4825, 0.1827], ["O", 0.2355, 0.4316, 0.8975], ["O", 0.5177, 0.9612, 0.2734], ["O", 0.2241, 0.6348, 0.3531], ["O", 0.8556, 0.1324, 0.5607], ["Ga", 0.9396, 0.535, 0.7178], ["O", 0.3865, 0.6246, 0.5601], ["Ga", 0.607, 0.5507, 0.899], ["Ga", 0.0905, 0.8631, 0.5067], ["Ga", 0.081, 0.2565, 0.0376], ["O", 0.6417, 0.1711, 0.0992], ["O", 0.0934, 0.5096, 0.6701], ["Zr", 0.1446, 0.3622, 0.7545], ["O", 0.3198, 0.8144, 0.1492], ["O", 0.9606, 0.3433, 0.442], ["Ga", 0.9531, 0.2609, 0.2962], ["O", 0.785, 0.7606, 0.2428], ["Zr", 0.1847, 0.7909, 0.0072], ["Ga", 0.8737, 0.3009, 0.5777], ["O", 0.5458, 0.09, 0.8708], ["O", 0.4836, 0.5544, 0.2829], ["O", 0.4995, 0.8174, 0.7083], ["O", 0.2512, 0.0397, 0.2656], ["Zr", 0.6588, 0.5749, 0.2355], ["O", 0.0579, 0.003, 0.7575], ["Zr", 0.5924, 0.2649, 0.846], ["O", 0.1885, 0.9898, 0.5358], ["Ga", 0.372, 0.9626, 0.1998], ["O", 0.0032, 0.1047, 0.369], ["Ga", 0.8712, 0.6838, 0.8974], ["Ga", 0.3926, 0.4535, 0.916], ["O", 0.7137, 0.7671, 0.5759], ["O", 0.9212, 0.4152, 0.2346], ["O", 0.6111, 0.0795, 0.5879], ["O", 0.7545, 0.1981, 0.7815], ["Ga", 0.5625, 0.038, 0.0289], ["Ga", 0.0935, 0.7037, 0.2995], ["O", 0.8816, 0.0717, 0.9469], ["O", 0.6913, 0.6851, 0.886], ["O", 0.0691, 0.2305, 0.8797], ["O", 0.8124, 0.9468, 0.7557], ["O", 0.6837, 0.4101, 0.9171], ["Ga", 0.3528, 0.0139, 0.5451], ["Zr", 0.4329, 0.9293, 0.8188], ["O", 0.2918, 0.8558, 0.8881], ["O", 0.229, 0.2847, 0.0892], ["O", 0.4814, 0.5122, 0.7956], ["O", 0.5306, 0.8826, 0.9627], ["O", 0.0423, 0.7251, 0.1471], ["O", 0.0967, 0.9542, 0.043], ["O", 0.7134, 0.3269, 0.5346], ["Zr", 0.2211, 0.58, 0.5258], ["O", 0.949, 0.3265, 0.724], ["O", 0.0813, 0.8625, 0.3421], ["Ga", 0.6602, 0.7964, 0.0039], ["Ga", 0.8388, 0.8226, 0.6624], ["Ga", 0.7481, 0.074, 0.6745], ["O", 0.471, 0.3816, 0.4803], ["O", 0.5982, 0.1724, 0.3812], ["O", 0.2427, 0.6246, 0.0335], ["O", 0.4085, 0.0716, 0.079], ["O", 0.4481, 0.3046, 0.9585], ["O", 0.7712, 0.5863, 0.0941], ["Ga", 0.9032, 0.8075, 0.1422], ["Zr", 0.9828, 0.9397, 0.8944], ["Ga", 0.1958, 0.4646, 0.0645], ["Zr", 0.8045, 0.7572, 0.4212], ["O", 0.3307, 0.0339, 0.7098], ["O", 0.2999, 0.4175, 0.6518], ["O", 0.1479, 0.7291, 0.567], ["Zr", 0.8581, 0.4417, 0.0529], ["O", 0.6883, 0.9484, 0.1058], ["O", 0.0432, 0.4198, 0.0466], ["O", 0.8976, 0.6953, 0.7353], ["O", 0.8517, 0.2709, 0.0118], ["O", 0.8357, 0.8144, 0.9919], ["O", 0.7369, 0.9496, 0.392], ["Ga", 0.3009, 0.2976, 0.5311], ["Ga", 0.6114, 0.2566, 0.2413], ["Ga", 0.5605, 0.2417, 0.5313], ["Zr", 0.5285, 0.7405, 0.5545], ["O", 0.4628, 0.9111, 0.4908], ["O", 0.5769, 0.7277, 0.14], ["O", 0.9072, 0.9637, 0.1864], ["O", 0.5936, 0.568, 0.6025], ["O", 0.8626, 0.4954, 0.5829], ["O", 0.1783, 0.2287, 0.6377], ["O", 0.5294, 0.306, 0.69], ["Ga", 0.6335, 0.8511, 0.2433], ["Ga", 0.1726, 0.0723, 0.679], ["O", 0.907, 0.5253, 0.8845], ["O", 0.0364, 0.767, 0.9072], ["Ga", 0.4618, 0.468, 0.6341], ["Zr", 0.3902, 0.6408, 0.1497], ["Ga", 0.5818, 0.0149, 0.427], ["Zr", 0.0851, 0.0134, 0.2348], ["O", 0.2494, 0.4033, 0.4182], ["O", 0.9638, 0.6446, 0.3857], ["O", 0.4476, 0.2905, 0.2302], ["O", 0.8064, 0.1802, 0.2805]]}, "structure_after_r2scan": {"lattice_angstrom": [[11.447, -0.201, -0.019], [-0.201, 11.19, 0.135], [-0.019, 0.135, 11.351]], "sites_fractional": [["Zr", 0.8174, 0.1031, 0.1155], ["Ga", 0.852, 0.0728, 0.4134], ["Ga", 0.7003, 0.4856, 0.5386], ["Ga", 0.3943, 0.414, 0.3193], ["Ga", 0.8909, 0.2288, 0.8618], ["O", 0.39, 0.1697, 0.5063], ["O", 0.9259, 0.8633, 0.5306], ["O", 0.698, 0.405, 0.1908], ["Ga", 0.3846, 0.2323, 0.0884], ["O", 0.479, 0.5562, 0.998], ["O", 0.0108, 0.1799, 0.1606], ["O", 0.7502, 0.5551, 0.3923], ["Ga", 0.9101, 0.4939, 0.4009], ["O", 0.6141, 0.7488, 0.383], ["O", 0.3101, 0.4888, 0.1887], ["O", 0.23, 0.4274, 0.8951], ["O", 0.5214, 0.9597, 0.2705], ["O", 0.194, 0.6135, 0.364], ["O", 0.853, 0.13, 0.5652], ["Ga", 0.9364, 0.5336, 0.7239], ["O", 0.3885, 0.6229, 0.5463], ["Ga", 0.5936, 0.5584, 0.8703], ["Ga", 0.0892, 0.8621, 0.5107], ["Ga", 0.0885, 0.2538, 0.0375], ["O", 0.6462, 0.1684, 0.0999], ["O", 0.0889, 0.5099, 0.6719], ["Zr", 0.1387, 0.3588, 0.7538], ["O", 0.326, 0.8079, 0.1543], ["O", 0.9609, 0.3439, 0.4544], ["Ga", 0.962, 0.2656, 0.3054], ["O", 0.7814, 0.7587, 0.2468], ["Zr", 0.1839, 0.79, 0.0134], ["Ga", 0.8671, 0.2984, 0.5844], ["O", 0.5439, 0.0851, 0.8694], ["O", 0.4992, 0.551, 0.267], ["O", 0.4957, 0.8154, 0.7088], ["O", 0.2532, 0.0365, 0.2626], ["Zr", 0.6705, 0.5772, 0.228], ["O", 0.0575, 0.9912, 0.7595], ["Zr", 0.5865, 0.2654, 0.8315], ["O", 0.1911, 0.9905, 0.536], ["Ga", 0.3733, 0.9597, 0.2027], ["O", 0.008, 0.1074, 0.3731], ["Ga", 0.8622, 0.674, 0.9076], ["Ga", 0.387, 0.4495, 0.9036], ["O", 0.7139, 0.7708, 0.5809], ["O", 0.9326, 0.425, 0.2504], ["O", 0.6076, 0.0797, 0.5852], ["O", 0.7491, 0.1979, 0.7798], ["Ga", 0.5629, 0.0367, 0.0291], ["Ga", 0.0834, 0.7038, 0.306], ["O", 0.8808, 0.0752, 0.9516], ["O", 0.6902, 0.6882, 0.8835], ["O", 0.0628, 0.2305, 0.8822], ["O", 0.8063, 0.9463, 0.7598], ["O", 0.6655, 0.4173, 0.8803], ["Ga", 0.3553, 0.0126, 0.5455], ["Zr", 0.4336, 0.9264, 0.8198], ["O", 0.2902, 0.8586, 0.8938], ["O", 0.2361, 0.2833, 0.0897], ["O", 0.4593, 0.5247, 0.7794], ["O", 0.5288, 0.8774, 0.9654], ["O", 0.0403, 0.7248, 0.1521], ["O", 0.1022, 0.9607, 0.0473], ["O", 0.7113, 0.3245, 0.5405], ["Zr", 0.2167, 0.5802, 0.5331], ["O", 0.944, 0.3296, 0.728], ["O", 0.0832, 0.864, 0.3462], ["Ga", 0.6643, 0.802, 0.998], ["Ga", 0.8404, 0.8234, 0.6698], ["Ga", 0.7408, 0.0709, 0.6767], ["O", 0.4879, 0.394, 0.4677], ["O", 0.5971, 0.1774, 0.3757], ["O", 0.2474, 0.6245, 0.0291], ["O", 0.4113, 0.0695, 0.0785], ["O", 0.4441, 0.3007, 0.9462], ["O", 0.7987, 0.5994, 0.0891], ["Ga", 0.8996, 0.7989, 0.1421], ["Zr", 0.9843, 0.9422, 0.9054], ["Ga", 0.2037, 0.4639, 0.0694], ["Zr", 0.8003, 0.7612, 0.427], ["O", 0.3333, 0.0321, 0.7096], ["O", 0.2914, 0.4151, 0.6415], ["O", 0.1556, 0.7329, 0.5741], ["Zr", 0.8736, 0.4422, 0.074], ["O", 0.6908, 0.948, 0.1039], ["O", 0.0513, 0.416, 0.0584], ["O", 0.8967, 0.6947, 0.745], ["O", 0.8446, 0.2792, 0.0119], ["O", 0.8375, 0.8181, 0.9895], ["O", 0.7383, 0.9523, 0.3925], ["Ga", 0.2843, 0.2861, 0.5308], ["Ga", 0.6179, 0.261, 0.2329], ["Ga", 0.5551, 0.2442, 0.5242], ["Zr", 0.5291, 0.7423, 0.5554], ["O", 0.4609, 0.9119, 0.4881], ["O", 0.5867, 0.7242, 0.1343], ["O", 0.9105, 0.9591, 0.1856], ["O", 0.5951, 0.5704, 0.6089], ["O", 0.8576, 0.5019, 0.5845], ["O", 0.1709, 0.2207, 0.6424], ["O", 0.5162, 0.3082, 0.6798], ["Ga", 0.6336, 0.8499, 0.2424], ["Ga", 0.1753, 0.0609, 0.683], ["O", 0.9088, 0.5185, 0.8912], ["O", 0.0368, 0.7695, 0.9176], ["Ga", 0.4555, 0.469, 0.621], ["Zr", 0.4039, 0.6399, 0.1348], ["Ga", 0.5843, 0.0165, 0.4234], ["Zr", 0.086, 0.0165, 0.2359], ["O", 0.256, 0.3856, 0.4079], ["O", 0.9524, 0.6544, 0.3959], ["O", 0.4584, 0.2968, 0.2184], ["O", 0.814, 0.1829, 0.2836]]}, "run_times": ["r²SCAN and HSE06 on the channel's crystal in our DFT code (4 atoms): 11 s on 16 vCPUs (Intel Xeon).", "melt, quench and vibrations of the glass with PET-MAD, 6 runs (114 atoms): 2,698 to 2,878 s each on 4 vCPUs (AMD EPYC).", "r²SCAN relaxation of the glass in our DFT code, 6 runs (114 atoms): 90 to 799 s each on 16 vCPUs (AMD EPYC, Intel Xeon).", "levels of the glass in our DFT code, once with HSE06 and twice with dielectric-dependent PBE0, 6 runs (114 atoms): 331 to 737 s each on 16 vCPUs (AMD EPYC, Intel Xeon).", "melt and quench of the insulator on the channel with PET-MAD, 10 runs (299 atoms): 1,353 to 1,959 s each on 16 vCPUs (AMD EPYC).", "r²SCAN relaxation of the stack in our DFT code, 10 runs (389 atoms): 362 to 1,018 s each on 16 vCPUs (Intel Xeon)."]}